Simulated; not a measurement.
{"formula": "Zr3Au", "space_group": "Pm-3n", "property": "relaxed structure and ground state", "method": {"name": "r²SCAN+rVV10", "program": "dft", "spin_orbit_shift_from": {"band gap": "r²SCAN+rVV10+SOC", "formation energy": "r²SCAN+rVV10+SOC"}, "in_general": "The crystal is relaxed with density functional theory in a plane-wave PAW code, using r²SCAN+rVV10, with spin. That is r²SCAN, a meta-GGA functional, with the nonlocal rVV10 term for dispersion forces. DFT starts from a learned potential's guess (PET-MAD or PET-OMat) where that lies near the starting structure, and from the starting structure too where the guess goes far. A few collinear magnetic orders are tried wherever a moment survives, and the relaxation keeps the starting symmetry unless such an order lowers it. All this is at 0 K, for perfectly ordered crystals, without zero-point energy, spin–orbit coupling or a Hubbard U."}, "structure": {"cell": {"a": 5.488}, "sites": [["Zr", "6c", 0.25, 0, 0.5], ["Au", "2a", 0, 0, 0]], "relaxed_in": "r²SCAN+rVV10", "starting_structure": "a measured one from the Crystallography Open Database", "before_relaxation": {"space_group": "Pm-3n", "cell": {"a": 5.486}, "sites": [["Zr", "6c", 0.25, 0, 0.5], ["Au", "2a", 0, 0, 0]]}}, "values": {"volume_Å3_per_atom": 20.66, "density_g_per_cm3": 9.46, "formation_energy_eV_per_atom": -0.377, "cohesive_energy_eV_per_atom": 5.82, "band_gap_eV": 0.0, "formation_energy_with_spin_orbit_eV_per_atom": -0.407, "band_gap_with_spin_orbit_eV": 0.0, "magnetic_order": "none"}, "measured": ["Measured at an unlisted temperature: a = 5.486 Å (Zeitschrift für Metallkunde 53, 433, 1962; COD 1510331). The relaxed volume is 0.1% larger."], "notes_on_the_results": {"notes": ["Relaxed Zr₃Au: space group Pm-3n, 8 atoms in the primitive cell, 20.66 Å³ per atom, 9.46 g/cm³", "Neighbours: Zr has 10 Zr (2 at 2.74 and 8 at 3.36 Å) and 4 Au at 3.07 Å. Au has 12 Zr at 3.07 Å [icosahedron].", "Formation energy: −0.377 eV per atom, from ω-Zr (space group P6/mmm, lower in r²SCAN+rVV10 than its usual form) and fcc Au (space group Fm-3m).", "Magnetism: no moments. No lower state came from starting with parallel or opposed spins.", "Band gap (r²SCAN+rVV10): none, so it is a metal. The density of states at the Fermi level, averaged over about 0.1 eV, is 0.92 per eV per atom.", "In r²SCAN+rVV10 it is a metal with spin–orbit coupling and without it. The coupling lowers the density of states at the Fermi level by 0.01 per eV per atom, to 0.91.", "In r²SCAN+rVV10 the coupling lowers the formation energy by 0.030 eV per atom, to −0.407."]}, "run_times": {"this_calculation": ["r²SCAN+rVV10 single point, 10 runs (8 atoms): from 5 s (256 k-points, light settings) to 41 s (256 k-points, spin-polarised, light settings) on 4 vCPUs, summing to 2.4 min.", "r²SCAN+rVV10 single point, 6 runs (16 atoms, 128 k-points, spin-polarised, light settings): 12 to 18 s each on 16 vCPUs, summing to 90 s.", "r²SCAN+rVV10 relaxation (8 atoms, 256 k-points, 5 steps): 12 s on 4 vCPUs (Intel Xeon).", "r²SCAN+rVV10 single point with band energies (8 atoms, 256 k-points, bands at 68 k-points): 7 s on 4 vCPUs (AMD EPYC).", "r²SCAN+rVV10 single point with density of states (8 atoms, 108 k-points, 864-point k-mesh for the density of states): 16 s on 4 vCPUs (Intel Xeon).", "r²SCAN+rVV10+SOC single point with density of states (8 atoms, 108 k-points, 864-point k-mesh for the density of states): 8 s on 16 vCPUs (AMD EPYC).", "Together these used 38 vCPU-minutes."]}}